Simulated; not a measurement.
{"formula": "NaAuUTe3", "space_group": "Cmcm", "property": "band gap", "method": {"name": "HSE06, without phonons or spin–orbit coupling", "program": "dft", "known_error": "We have no test on such magnets, and in our tests on four magnetic dioxides of actinides HSE06 missed the measured gap by 0.3 eV on average."}, "notes": ["Whether the gap is direct is judged in the zone of the magnetic cell, which is twice as large as the crystal's primitive cell and folds its bands.", "Spin–orbit coupling, which is left out, splits a partly filled f shell, and may change this gap markedly.", "The remaining notes are on the crystal's structure and ground state.", "A partly filled 5f shell has several states in r²SCAN, and a calculation can end in one that is up to 0.1 eV per atom above the lowest, with another gap and another ranking of the magnetic orders.", "The ground state's moments on uranium are the spins alone, without the orbital moments that spin–orbit coupling brings. The real moments on uranium, and their order, may be quite different, or they may vanish.", "r²SCAN+rVV10 can choose the wrong magnetic order, or give one to a crystal that really has none."], "caution": "The crystal's structure or ground state is in some doubt; see the notes after the results.", "values": {"band_gap_eV": 1.06, "gap_type": "indirect", "least_direct_gap_eV": 1.3, "band_gap_with_spin_orbit_eV": null}, "structure": {"cell": {"a": 4.283, "b": 14.79, "c": 11.272}, "sites": [["Na", "4c", 0, 0.2275, 0.25], ["Au", "4c", 0, 0.5296, 0.25], ["U", "4a", 0, 0, 0], ["Te", "4c", 0, 0.91, 0.25], ["Te", "8f", 0, 0.3565, 0.5593]], "relaxed_in": "r²SCAN+rVV10", "starting_structure": "a calculated one from the Open Quantum Materials Database"}, "ground_state": {"method": "r²SCAN+rVV10", "program": "dft", "energy_above_hull_meV_per_atom": 8, "band_gap_eV": 0.5, "band_gap_with_spin_orbit_eV": 0.4, "magnetic_order": "antiferromagnetic"}, "notes_on_the_results": {"notes": ["HSE06 with spin–orbit coupling isn't set up here for magnets. The change that the coupling makes in r²SCAN+rVV10 would leave a gap of 0.96 eV, but what it does to this partly filled shell there needn't hold in HSE06.", "The remaining notes are on the crystal's structure and ground state.", "The ground state's band edges weren't searched for again with spin–orbit coupling, so its gap with that may be too wide."]}, "run_times": {"this_property": ["HSE06 single point with band energies, 2 runs (24 atoms, 12 k-points, bands at 7 k-points, spin-polarised): 77 min to 3.0 h each on 32 vCPUs (Intel Xeon).", "PBEsol+U single point, 2 runs (24 atoms, 4 k-points, spin-polarised): 43 s to 16 min each on 4 vCPUs (Intel Xeon).", "PBEsol+U search for the lowest filling of the orbitals (24 atoms, 4 k-points, spin-polarised, light settings): 8.4 min on 4 vCPUs (Intel Xeon).", "Together these used 138 vCPU-hours."]}}